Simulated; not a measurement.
{"formula": "K2WO3S", "space_group": "C2/m", "property": "electric field gradients and quadrupole couplings", "method": {"name": "r²SCAN", "program": "dft", "known_error": "In our tests on 74 crystals, 83 quadrupole couplings of various elements lay typically 10% from the measured ones, and within 25% four times in five, though small ones can be far off."}, "notes": ["The gradients are for atoms at rest. Vzz is the tensor's principal value of largest size. A coupling is the size of eQVzz/h, for the isotope's tabulated quadrupole moment Q (Stone, IAEA, INDC(NDS)-0833, 2021). A site's number counts its element's sites in the structure's order.", "Spin–orbit coupling is left out, which can move the gradients at and beside W. In our tests it moved some heavy elements' by next to nothing, and Bi's in Bi₂Se₃ by over half.", "We haven't compared a gradient at W with measurement, so the known error doesn't cover it.", "The remaining notes are on the crystal's structure and ground state.", "In a wide-gap oxide of Ti, V, Nb, Ta, Mo or W, the gap in r²SCAN is typically 0 to 15% below the measured edge of absorption, by our tests."], "caution": "Some of these results are doubtful; see the notes after them.", "structure": {"cell": {"a": 12.967, "b": 6.164, "c": 7.638, "beta": 109.44}, "sites": [["K", "4i", 0.0091, 0, 0.2977], ["K", "4i", 0.328, 0, 0.7652], ["W", "4i", 0.3492, 0, 0.2888], ["O", "4i", 0.4494, 0, 0.1795], ["O", "8j", 0.1347, 0.2656, 0.5706], ["S", "4i", 0.1799, 0, 0.0797]], "relaxed_in": "r²SCAN", "starting_structure": "a calculated one from the Materials Cloud three-dimensional crystals database, as copied in the data set Massive Atomic Diversity"}, "values": {"sites": {"K1": {"Vzz_1e21_V_per_m2": -1.2, "asymmetry": 0.17, "Vzz_axis": "at 43° to its shortest bond (to O)", "isotope": "39K", "quadrupole_coupling_size_MHz": 1.75, "highest_NQR_line_MHz": 0.881}, "K2": {"Vzz_1e21_V_per_m2": -1.11, "asymmetry": 0.19, "Vzz_axis": "at 23° to its shortest bond (to O)", "isotope": "39K", "quadrupole_coupling_size_MHz": 1.62, "highest_NQR_line_MHz": 0.816}, "W": {"Vzz_1e21_V_per_m2": 9.32, "asymmetry": 0.06}, "O1": {"Vzz_1e21_V_per_m2": 1.41, "asymmetry": 0.73, "isotope": "17O", "quadrupole_coupling_size_MHz": 0.871, "highest_NQR_line_MHz": 0.241}, "O2": {"Vzz_1e21_V_per_m2": 1.4, "asymmetry": 0.87, "isotope": "17O", "quadrupole_coupling_size_MHz": 0.865, "highest_NQR_line_MHz": 0.234}, "S": {"Vzz_1e21_V_per_m2": 4.67, "asymmetry": 0.17, "isotope": "33S", "quadrupole_coupling_size_MHz": 7.83, "highest_NQR_line_MHz": 3.93}}}, "ground_state": {"method": "r²SCAN", "program": "dft", "energy_above_hull_meV_per_atom": 0, "magnetic_order": "none"}, "notes_on_the_results": {"notes": ["Where the asymmetry is near 1, Vzz's sign and axis say little."]}, "run_times": {"this_property": ["r²SCAN single point with electric field gradients (14 atoms, 135 k-points): 17 s on 4 vCPUs (AMD EPYC)."]}}